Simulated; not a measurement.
{"formula": "CaGeI4", "space_group": "C2/m", "property": "refractive index and optical absorption", "method": {"name": "r²SCAN+rVV10 by independent particles, moved to HSE06's gap, without excitons, local fields, phonons or spin–orbit coupling", "program": "dft", "known_error": "In our tests on 54 crystals with direct gaps over 1.2 eV, it missed the refractive index measured below the gap by 3% on average, while Abbe numbers were about a quarter too high, and absorption near the edge was often only half the measured."}, "notes": ["Local fields would lower the index and the absorption most for light polarised perpendicular to its layers. In our tests on four layered semiconductors, that index less the one within the layers was 0.2 to 0.6 too high, so a large birefringence may be half the real one, and a small one many times too small or of the wrong sign. If p, d or f levels of I form a band edge, spin–orbit coupling mixes them, which can shrink the spread between polarisations.", "The onsets share the error of HSE06's gap. In our tests on 31 oxides and halides of Zn, Cd, Ga, In, Ge, Sn or Sb, HSE06's gap was nearly always narrower than the measured one, by 0.55 eV on average.", "Coordinates of k are in the reciprocal axes of the conventional cell.", "The remaining notes are on the crystal's structure and ground state.", "The gap of a halide in r²SCAN+rVV10 is typically 25 to 35% too narrow, by our tests.", "With spin–orbit coupling a gap in r²SCAN+rVV10 is usually too narrow, so it needn't be nearer the real one than the gap without."], "caution": "Some of these results are doubtful; see the notes after them.", "values": {"refractive_index_at_long_wavelengths": 2.34, "electronic_permittivity": 5.47, "refractive_index_at_589_nm": 2.51, "refractive_index_at_589_nm_by_polarisation": {"nearly perpendicular to the bc plane": 2.45, "at 6° from c": 2.5, "along b": 2.57}, "birefringence_at_long_wavelengths": 0.083, "birefringence_at_589_nm": 0.122, "abbe_number": 10, "onset_of_direct_absorption_at_1_per_μm_eV": 3.23, "onset_above_band_gap_eV": 0.2, "onset_of_direct_absorption_at_10_per_μm_eV": 3.59, "direct_absorption_at_589_nm_per_μm": 0, "efficiency_of_an_ideal_solar_cell_0.5_μm_thick_by_direct_absorption_percent": 2.5}, "structure": {"cell": {"a": 15.757, "b": 4.338, "c": 7.576, "beta": 118.54}, "sites": [["Ca", "2a", 0, 0, 0], ["Ge", "2d", 0, 0.5, 0.5], ["I", "4i", 0.1258, 0, 0.7831], ["I", "4i", 0.3728, 0, 0.6962]], "relaxed_in": "r²SCAN+rVV10", "starting_structure": "a calculated one, made by putting other elements into a structure from the Materials Project or the Crystallography Open Database and relaxing it with the learned potential PET-OMat"}, "ground_state": {"method": "r²SCAN+rVV10", "program": "dft", "energy_above_hull_meV_per_atom": 7, "magnetic_order": "none"}, "notes_on_the_results": {"notes": ["Every transition is moved up by 0.46 eV, which makes the least direct gap 3.15 eV, as in HSE06. The band gap in HSE06 is 3.03 eV, and without phonons nothing is absorbed between the two.", "The transition across r²SCAN+rVV10's least direct gap, at the zone-boundary point k = (0, 0, 0.5), is allowed: its Kane energy 2|p|²/m is 1.46 eV, as a mean over polarisations.", "Some polarisation reaches 1 per μm at 3.17 eV, and at 3.49 eV all of them do, a spread of 0.32 eV. The first polarisation lies nearly perpendicular to the ab plane and the last at 22° from a, 71° apart.", "Up to 10 eV, the mean ε₂, smoothed by 0.1 eV, has peaks of 11 at 4.5 eV, 10 at 5.1 eV, 5.0 at 6.3 eV and 5.1 at 8.0 eV.", "Sunlight (AM1.5G) offers 1.7 mA/cm² above the band gap of 3.03 eV, of which a film 500 nm thick on a mirror, with no reflection at its front, absorbs 1.0 by direct transitions. With only the radiative loss of a perfect absorber with that gap, a film's efficiency would be 2.5%.", "Spin–orbit coupling, which is left out, narrows the least direct gap by 0.15 eV, and may move the onsets by as much."]}, "run_times": {"this_property": ["HSE06 single point with band energies (6 atoms, 48 k-points, bands at 5 k-points): 28 s on 16 vCPUs (Intel Xeon).", "r²SCAN+rVV10 single point with independent-particle optics (6 atoms, 80 k-points, 90 bands, k·p interpolation between the k-points): 89 s on 4 vCPUs (Intel Xeon).", "r²SCAN+rVV10 single point with independent-particle optics (6 atoms, 80 k-points, 1 k-point for the optics, 21 empty bands): 44 s on 4 vCPUs (Intel Xeon).", "Together these used 16 vCPU-minutes."]}}